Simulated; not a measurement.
{"formula": "Ni9Ga2As", "space_group": "P4/mmm", "property": "electric field gradients and quadrupole couplings", "method": {"name": "r²SCAN", "program": "our DFT code", "known_error": "In our tests on 74 crystals, none a known magnet or with a U, 83 quadrupole couplings lay typically 10% from the measured ones, but small ones can be far off, and in four salts with nearly degenerate d orbitals Fe's Mössbauer splittings were mostly 1.6 to 3 times too large."}, "notes": ["The gradients are for atoms at rest. Vzz is the tensor's principal value of largest size. A coupling is the size of eQVzz/h, for the isotope's tabulated quadrupole moment Q (Stone, IAEA, INDC(NDS)-0833, 2021). A site's number counts its element's sites in the structure's order.", "The gradient at Ni1, Ni2, Ni3 and Ni4 is less sure than the known error says. In our repeats of gradients over 0.3 × 10²¹ V/m² that passed our other checks, our DFT code's and VASP's sizes differed by over a quarter at 17 of 48 sites of Ni and 12 of 44 of Ir, against 4% of all others.", "The gradients are those of the magnetic state, whose order, uneven filling of the orbitals or slight distortion can give a site a gradient or an asymmetry that the structure's symmetry forbids. Where it makes a site's atoms differ, the largest is given. An NQR line leaves out the hyperfine field of that order, which would split it."], "caution": "Some of these results are doubtful; see the notes after them.", "structure": {"cell": {"a": 3.535, "c": 10.65}, "sites": [["Ni", "1a", 0, 0, 0], ["Ni", "2e", 0, 0.5, 0.5], ["Ni", "2g", 0, 0, 0.3326], ["Ni", "4i", 0, 0.5, 0.1665], ["Ga", "2h", 0.5, 0.5, 0.3354], ["As", "1c", 0.5, 0.5, 0]], "relaxed_in": "r²SCAN", "starting_structure": "a calculated one from the Alexandria database"}, "values": {"sites": {"Ni1": {"Vzz_1e21_V_per_m2": -6.18, "asymmetry": 0.0, "isotope": "61Ni", "quadrupole_coupling_size_MHz": 24.2, "highest_NQR_line_MHz": 12.1}, "Ni2": {"Vzz_1e21_V_per_m2": -1.69, "asymmetry": 0.84, "isotope": "61Ni", "quadrupole_coupling_size_MHz": 6.63, "highest_NQR_line_MHz": 3.69}, "Ni3": {"Vzz_1e21_V_per_m2": -2.01, "asymmetry": 0.0, "isotope": "61Ni", "quadrupole_coupling_size_MHz": 7.89, "highest_NQR_line_MHz": 3.94}, "Ni4": {"Vzz_1e21_V_per_m2": -4.15, "asymmetry": 0.42, "isotope": "61Ni", "quadrupole_coupling_size_MHz": 16.2, "highest_NQR_line_MHz": 8.35}, "Ga": {"Vzz_1e21_V_per_m2": -0.11, "asymmetry": 0.0, "isotope": "69Ga", "quadrupole_coupling_size_MHz": 0.47, "highest_NQR_line_MHz": 0.235}, "As": {"Vzz_1e21_V_per_m2": 2.2, "asymmetry": 0.0, "Vzz_axis": "along c", "isotope": "75As", "quadrupole_coupling_size_MHz": 16.5, "highest_NQR_line_MHz": 8.25}}}, "ground_state": {"method": "r²SCAN", "program": "our DFT code", "energy_above_hull_meV_per_atom": 14, "magnetic_order": "antiferromagnetic", "kind_of_order_is_decided_in_this_method": false}, "notes_on_the_results": {"notes": ["By Löwdin's projections, As's p orbital along the axis of Vzz holds 1.22 electrons, and the two across it 1.25 each on average. These counts move charge from anions to cations, so they compare only between sites with like neighbours, and to about 0.03 electron. In our tests an imbalance of under 0.2 electron followed the gradient poorly.", "At Ni1, Ni2, Ni3, Ni4 and Ga, a coarser mesh of k-points may change the gradient by up to a quarter, or by 0.04 × 10²¹ V/m² where it is small.", "Where the asymmetry is near 1, Vzz's sign and axis say little.", "The remaining notes are on the crystal's structure and ground state.", "The magnetic order is undecided, since the lowest states are too close to rank with confidence. DFT often gives a metal weak moments that the real one lacks, so this one's may not be real."]}, "run_times": {"this_property": ["Our DFT code, r²SCAN single point with electric field gradients, 2 runs (24 atoms, spin-polarised): 76 s (392 k-points) and 90 s (676 k-points) on 16 vCPUs (AMD EPYC).", "Our DFT code, r²SCAN single point (24 atoms, 392 k-points, spin-polarised): 95 s on 16 vCPUs (AMD EPYC).", "Together these used 70 vCPU-minutes."]}}